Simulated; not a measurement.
{"film": "amorphous In–Ga–Zn oxide (In:Ga:Zn = 1:1:2)", "defect": "one H in an oxygen vacancy", "method": "Plane-wave PAW DFT in VASP 6.6.1, with the potentials In_d, Ga_d_GW, Zn, O and H, at 450 eV, in a periodic amorphous cell of about 72 metal atoms, made self-consistent at the one k-point (¼, ¼, ¼). Each run begins with a rough one in PBEsol, which in a charged cell gives a BRMIX warning, as it starts from neutral atoms. Every run is a single point at a structure that r²SCAN relaxed in our DFT code, in a cell that a learned potential had quenched. A defect's structure is a minimum from a search about one site. It needn't be the lowest there, nor its charge the stable one. The cell has one defect for about 100 O, and a uniform background cancels any charge. Its O are matched to the perfect film's by the least movement, which also names any vacant site, and a distance from the defect is from the nearest of that site and its H. r²SCAN and LAK are meta-GGAs, and HSE06 is a screened hybrid. A shift is a core electron's binding energy, as XPS sees it, less its element's mean in the perfect cell. An initial-state shift has no hole, and is that of the depth of r²SCAN's 1s level, for the metals too. A shift with the hole comes from the cost in total energy of taking an electron from one atom's O 1s, In 3d, Ga 2p or Zn 2p shell and out of the cell, while the valence electrons relax, without spin, and the atoms and the other core electrons are held. That cost less the 1s level's depth is set against its mean over eight O, or two atoms of that metal, drawn at random from the perfect cell, and the difference is added to the initial-state shift. A defect's cell is aligned with the perfect one on the levels of the half of the atoms that lie furthest from the defect. The atoms described are any hydroxyl's O, the nearest metal to any H on metal and, where electrons are trapped, the nearby metal or pair of metals whose spheres gain most s electrons in r²SCAN. Beside an H, those must also match the metals that hold the electrons in our DFT code. If that leaves no O or no metal, the most changed one is added, which is that within 4 Å whose 1s level the defect moves most, up or down. In, Ga and Zn count as bonded to O within 2.65, 2.35 and 2.5 Å, and to H within 2.45, 2.2 and 2.25, and H to O within 1.3.", "film's_making": "The film is modelled by 8 cubic, periodic and stoichiometric cells of 162 atoms, with no surface and no hydrogen of their own. A learned potential cooled each from a melt, at 30 K/ps from 1,900 to 700 K, at no pressure. Most compositions were cooled more slowly, but those like this one then tend to crystallise. r²SCAN relaxed the cells to zero pressure, though a cube keeps a shear stress of about 1 GPa, and aged them: it put a vacancy (neutral, and +2) or a proton at each O, or a hydride beside each metal atom, relaxed, undid that and relaxed again, and kept any form that was over 0.04 eV lower with no O–O or metal–metal bond. A wider search can still find lower ones. A sputtered or ALD film isn't made so, and its structure may differ.", "known_errors": "An initial-state shift can have the wrong sign beside a defect: in our first 450 or so defects, r²SCAN's hole added 0.4 to 1.0 eV at a hydroxyl, and took 0.3 to 1.0 eV from a metal with trapped electrons, 0.2 ± 0.1 from a hydride's metal and 0.1 ± 0.2 from an O beside a vacancy. Beside a charged defect that was alone, with no free carriers, the shifts would be roughly 0.2 eV higher for each positive charge and lower for each negative one, which can be 100% of them, and that isn't added. The few drawn atoms leave the zero of the shifts with a hole unsure by about 0.04 eV, or 8% of a shift of 0.5 eV. In five defects' cells, a cutoff of 600 eV or four k-points moved r²SCAN's shifts by at most 0.01 eV, or 2% of their mean size. Between gases, such shifts were within about 5% of those of PySCF with all electrons, though each metal had only two or three gases. No larger cell was tried, and no second code has repeated a film.", "lab_check": "Against hydroxyls' measured O 1s shifts in eight crystalline hydroxides and oxyhydroxides, r²SCAN's were 14% (0.16 eV) off on average, mostly too small, which passes our bar of 25%. LAK's and HSE06's were 12% off. In amorphous InGaZnO₄, ZnGa₂O₄ and ZnAl₂O₄, seven separations of O 1s from a metal's line, less the same in that metal's own oxide, were 92% (0.23 eV) off in r²SCAN, which misses that bar, though the sources themselves scatter by 0.1 to 0.3 eV. The shifts of metal–metal bonds in GaSe and InSe had the right sign and were 33% too small, but are too few for a test. No shift at a vacancy or a hydride was checked.", "series": "XPS shifts: single H atoms in oxygen vacancies in amorphous In–Ga–Zn oxide (In:Ga:Zn = 1:1:2)", "cell": {"name": "cell 6, site 122", "atoms_with_no_defect": "In18 Ga18 Zn36 O90", "side_Å": 12.8, "film's_density_g/cm³": 5.67}, "charge": "+1", "hydrogen_is": "H on metal", "metals_about_the_vacant_site_in_the_perfect_film": "In2Zn2", "atoms_within_4_Å_of_the_defect_or_described_below,_by_their_numbers_in_this_cell,_xyz_in_Å": "the vacant site: -0.01 -0.27 0.02; H 161: 0.00 0.00 0.00; Zn 51: -1.45 0.66 -0.63; In 8: 1.30 1.08 1.05; In 5: -0.83 -1.29 1.91; Zn 37: 1.47 -2.24 -0.03; O 75: 2.57 -0.44 0.10; O 80: -2.47 -0.23 0.92; O 118: 1.14 -0.68 2.51; O 94: -0.47 1.71 2.37; O 87: -2.20 -0.44 -1.99; O 100: -0.03 -3.01 1.18; O 103: -1.45 2.54 -0.81; O 96: 0.81 -2.78 -1.69; In 12: -0.91 -1.99 -2.45; O 128: 1.90 2.96 0.26; O 114: -2.09 -3.07 -0.75; Zn 54: -1.31 3.17 1.17; Zn 68: -3.31 -1.83 0.02; O 98: 0.99 2.41 -2.95", "about_this_form": ["A wider search in r²SCAN has since found a lower form at this site and charge."], "atoms": [{"line": "O 1s of atom 80", "is": "the most changed O within 4 Å", "neighbours_(and_how_many_O_each_metal_has)": "Ga at 1.91 Å (4 O), Zn at 2.01 Å (4 O), Zn at 2.06 Å (3 O), In at 2.19 Å (4 O)", "from_the_defect_Å": 2.62, "in_the_perfect_film": "Ga at 1.87 Å (4 O), Zn at 1.98 Å (4 O), Zn at 2.04 Å (4 O), In at 2.25 Å (5 O)", "moved_from_there_Å": 0.13, "initial-state_shift_in_r²SCAN_eV": 0.79, "of_which_the_change_from_the_perfect_film_eV": 0.43, "shift_with_the_hole_eV": {"r²SCAN": 0.75, "LAK": 0.76, "HSE06": 0.8}}, {"line": "Zn 2p of atom 51", "is": "the nearest metal to an H on metal", "neighbours": "O at 1.89, 1.90 and 2.06 Å; H at 1.71 Å; nearest metal Zn at 3.08 Å", "from_the_defect_Å": 1.71, "in_the_perfect_film": "O at 1.89, 1.91, 1.96 and 2.04 Å; nearest metal Zn at 3.03 Å", "moved_from_there_Å": 0.14, "initial-state_shift_in_r²SCAN_eV": 0.66, "of_which_the_change_from_the_perfect_film_eV": 0.84, "shift_with_the_hole_eV": {"r²SCAN": 0.29, "LAK": 0.28, "HSE06": 0.3}}], "other_atoms_within_4_Å": {"columns": "the atom (and its neighbours), its distance from the defect in Å, its initial-state shift in r²SCAN, and the change in that from the perfect film, in eV", "rows": ["In 8 (5 O and 1 H, was 6 O) 1.99 0.35 0.23", "In 5 (4 O and 1 H, was 5 O) 2.30 0.98 0.50", "Zn 37 (4 O) 2.46 0.57 -0.06", "O 75 (In2Zn2) 2.59 0.58 0.09", "O 118 (In4) 2.77 0.01 0.33", "O 94 (In2Zn2) 2.96 0.31 -0.03", "O 87 (In2Zn) 2.97 -0.03 0.13", "O 100 (InGaZn2) 2.97 0.36 0.35", "O 103 (Zn4) 3.04 0.07 0.07", "O 96 (InZn2, was InZn3) 3.14 -0.07 -0.41", "In 12 (5 O) 3.14 -0.21 -0.20", "O 128 (In2Zn2) 3.53 -0.40 0.02", "O 114 (In2Zn2) 3.57 -0.19 -0.01", "Zn 54 (4 O) 3.62 0.32 0.03", "Zn 68 (4 O) 3.65 0.22 0.08", "O 98 (GaZn2) 3.94 -0.55 -0.04"]}, "initial-state_shifts_in_r²SCAN_of_the_cell's_89_O": {"mean_change_from_the_perfect_film_of_the_11_within_4_Å_eV": 0.08, "greatest_eV": {"here": 1.3, "at_the_same_sites_in_the_perfect_film": 1.36}, "number_over_+0.8_eV": {"here": 3, "at_the_same_sites_in_the_perfect_film": 3}}, "rough_addition_to_the_shifts_beside_the_defect_if_it_were_alone,_with_no_background_or_free_carriers,_as_a_point_charge_in_the_film's_calculated_static_permittivity_eV": 0.23, "mean_seconds_for_one_hole_on_16_vCPUs,_with_the_last_two_starting_from_r²SCAN's_orbitals": {"the start in PBEsol": 223, "r²SCAN": 398, "LAK": 390, "HSE06": 2223}, "run_times": ["r²SCAN ground state, with core levels and field gradients, in VASP, 2 runs (162 atoms): 575 to 662 s each on 16 vCPUs (AMD EPYC).", "single points with a core hole in r²SCAN, then LAK, then HSE06, in VASP, 2 runs (162 atoms): 3,054 to 3,416 s each on 16 vCPUs (AMD EPYC, Intel Xeon).", "LAK ground state, with core levels and field gradients, in VASP (162 atoms): 955 s on 16 vCPUs (AMD EPYC).", "HSE06 ground state, with core levels and field gradients, in VASP (162 atoms): 2,986 s on 16 vCPUs (Intel Xeon)."]}